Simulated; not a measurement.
{"formula": "Tl2CeS3", "space_group": "C2/m", "property": "refractive index and optical absorption", "method": {"name": "r²SCAN+rVV10 by independent particles, moved to HSE06's gap, without excitons, local fields, phonons or spin–orbit coupling", "program": "dft", "known_error": "In our tests on 54 crystals with direct gaps over 1.2 eV, it missed the refractive index measured below the gap by 3% on average, while Abbe numbers were about a quarter too high, and absorption near the edge was often only half the measured."}, "notes": ["The onsets share the error of HSE06's gap. In our three tests on gaps that end in an empty f level, HSE06 without spin–orbit coupling lay 0 to 1.1 eV above the measured optical gap.", "Coordinates of k are in the reciprocal axes of the conventional cell.", "The remaining notes are on the crystal's structure and ground state.", "r²SCAN leaves the 4f electron of trivalent Ce at the Fermi level, which can make an insulator a metal. A partly filled 4f shell has several states in r²SCAN, and a calculation can end in one that is up to 0.1 eV per atom above the lowest.", "Without spin–orbit coupling, a narrow gap in r²SCAN+rVV10 of a compound of Sb, Te, Hg or Tl can be too wide as well as too narrow."], "caution": "Some of these results are doubtful; see the notes after them.", "values": {"refractive_index_at_long_wavelengths": 2.93, "electronic_permittivity": 8.59, "refractive_index_at_589_nm": 3.29, "refractive_index_at_589_nm_by_polarisation": {"at 3° from c": 3.17, "along b": 3.27, "nearly perpendicular to the bc plane": 3.44}, "birefringence_at_long_wavelengths": 0.088, "birefringence_at_589_nm": 0.279, "abbe_number": null, "onset_of_direct_absorption_at_1_per_μm_eV": 1.41, "onset_above_band_gap_eV": 0.26, "onset_of_direct_absorption_at_10_per_μm_eV": 1.96, "direct_absorption_at_589_nm_per_μm": 13, "efficiency_of_an_ideal_solar_cell_0.5_μm_thick_by_direct_absorption_percent": 26.3}, "structure": {"cell": {"a": 7.326, "b": 12.382, "c": 7.62, "beta": 107.42}, "sites": [["Tl", "2a", 0, 0, 0], ["Tl", "2d", 0, 0.5, 0.5], ["Tl", "4g", 0, 0.3487, 0], ["Ce", "4h", 0, 0.1692, 0.5], ["S", "4i", 0.191, 0, 0.6973], ["S", "8j", 0.2371, 0.1892, 0.2817]], "relaxed_in": "r²SCAN+rVV10", "starting_structure": "a calculated one from the Alexandria database"}, "ground_state": {"method": "r²SCAN+rVV10", "program": "dft", "energy_above_hull_meV_per_atom": 25, "magnetic_order": "none"}, "notes_on_the_results": {"notes": ["Every transition is moved up by 0.65 eV, which makes the least direct gap 1.21 eV, as in HSE06. The band gap in HSE06 is 1.16 eV, and without phonons nothing is absorbed between the two.", "The transition across r²SCAN+rVV10's least direct gap, at a point near k = (0, 0.51, 0), is forbidden or nearly so: its Kane energy 2|p|²/m is under 0.01 eV. The first transition at that point whose mean Kane energy is 1 eV or more lies 2.45 eV higher.", "The polarisations' onsets lie close together: their spread, from where one reaches 1 per μm to where all do, is 0.04 eV.", "Up to 8 eV, the mean ε₂, smoothed by 0.1 eV, has peaks of 6.4 at 2.7 eV and 12 at 5.5 eV.", "Light of 589 nm lies above the direct gap, so the index there is the real part of a complex one, which we haven't tested and which can change fast with the wavelength. The mean index doesn't rise from 656 nm to 486, where it is 3.34 and 3.29, so it has no Abbe number.", "Sunlight (AM1.5G) offers 42.0 mA/cm² above the band gap of 1.16 eV, of which a film 500 nm thick on a mirror, with no reflection at its front, absorbs 33.3 by direct transitions. With only the radiative loss of a perfect absorber with that gap, a film's efficiency would be 26.3%. That is as uncertain as the absorption near the edge.", "The shift exceeds the gap that it corrects, so the strength of the absorption near the edge is uncertain. If p, d or f levels of Tl form a band edge, spin–orbit coupling mixes them, which can brighten a weak or forbidden transition, though not one that parity forbids. r²SCAN+rVV10 misplaces the f levels of Ce, so the transitions from or to them are unreliable.", "Spin–orbit coupling, which is left out, narrows the least direct gap by 0.13 eV, and may move the onsets by as much.", "The remaining notes are on the crystal's structure and ground state.", "Its Ce comes out tetravalent, with no moment, which is doubtful in a compound without N, O, F or Cl: in our tests Ce was trivalent in all 30 such compounds that had a gap and a measured structure, though most of their formulas ask for that. So the real crystal, if it exists, may have moments on Ce, and then a narrower gap or none, whatever the method's usual error."]}, "run_times": {"this_property": ["HSE06 single point with band energies (12 atoms, 45 k-points, bands at 7 k-points): 1.9 min on 16 vCPUs (AMD EPYC).", "r²SCAN+rVV10 single point with independent-particle optics (12 atoms, 96 k-points, 48-point k-mesh for the optics, 140 bands, k·p interpolation between the k-points): 40 s on 16 vCPUs (Intel Xeon).", "r²SCAN+rVV10 single point with independent-particle optics (12 atoms, 96 k-points, 1 k-point for the optics, 43 empty bands): 10 s on 16 vCPUs (AMD EPYC).", "Together these used 44 vCPU-minutes."]}}